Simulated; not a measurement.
{"property": "adsorption energy", "adsorbate": "AlEt3", "adsorbate_name": "triethylaluminium", "adsorbate_formula": "C6H15Al", "surface": "bare monoclinic HfO₂(-111)", "series": ["Adsorption of compounds of Al on bare monoclinic HfO₂(-111), changing the ligands", "Adsorption of AlEt3 on bare oxides, changing the oxide", "Adsorption of AlEt3 on monoclinic HfO₂(-111), changing how the surface is ended"], "definition": "The energy of the slab with one adsorbate, less those of the relaxed clean slab and the free adsorbate, so that a negative one means binding. It has no zero-point, thermal or spin–orbit term.", "method": "Plane-wave PAW DFT in our DFT code, with a dipole correction and Gaussian smearing of 0.01 eV, extrapolated to none. r²SCAN+rVV10 relaxed the slabs at a cutoff of 570 eV with the Γ point. rev-vdW-DF2, RPBE-D3, HSE06-D3 and ωB97M-V are self-consistent single points on those structures, at 510 eV (570 for ωB97M-V). D3 is the dftd3 library's, with zero damping for RPBE and Becke–Johnson damping for HSE06. VASP 6.6.1 repeated the main single points at 600 eV, from two starts of the spins and with a free moment. The free adsorbate is in a box, at Γ, relaxed from a conformer that the learned potential OrbMol chose. Our DFT code's cutoffs are the middle of a smooth edge, and its single points have its search for lower electronic states. The slab's runs have no spin, and that with the adsorbate was tested for a magnetic state.", "slab": "The slab was cut from the bulk crystal, with 3 trilayers, of which the lowest is held. Its back is bare and relaxed. Its cell has 72 O and 36 Hf, and one adsorbate on one side, which is 0.76 per nm².", "search": "The learned potential PET-MAD with D3 and another learned potential proposed poses from 240 starts and 48 further moves. DFT took a few steps in 10 trials, and went on to relax 5. The search was for the whole molecule, and didn't look for its reactions, whose products may lie much lower. Starts were put in contact, so a barrier may lie between the gas and a structure here.", "known_errors": "Against 25 measured energies of small molecules on bare MgO, TiO₂ and ZnO, r²SCAN+rVV10 passed our check. It missed them by 0.12 eV on average (20% of their mean), always binding too strongly, and changes between like cases by 0.08 eV (23%). The other methods' errors in the energies were 9% in rev-vdW-DF2, 17% in RPBE-D3, 24% in HSE06-D3 and 19% in ωB97M-V. None of those adsorbates had Al, so this case counts as unchecked. In 76 adsorptions of molecules on silicon and, less often, its oxide and nitride, mostly weak ones, the mean differences from our values corrected to CCSD(T) were 8% (0.05 eV) for r²SCAN+rVV10, 10% for rev-vdW-DF2, 12% for ωB97M-V, 15% for RPBE-D3 and 17% for HSE06-D3. In 70 random cases, two searches that were at least as thorough as this one differed by over 0.05 eV in five (by up to 1.2 eV, or about 50%), and in a sixth only one of them found a minimum with the molecule whole. So a lower structure is missed in a few per cent or more. In 25 cases, 1.3 to 2 times the area moved the energy by 0.02 eV on average (1%), and 0.19 at most. In 27 cases on nine crystalline faces, a slab half as thick again moved it by 0.01 eV on average (1%) and 0.08 at most, but on rutile TiO₂(110) the thickness moved it by up to 0.3 eV (12%).", "notes": ["The energies count from a single molecule, but its vapour can be largely dimers or larger clusters, from which it would bind less strongly."], "adsorption_energy_eV": {"r²SCAN+rVV10": -2.72, "rev-vdW-DF2": -2.23, "RPBE-D3": -2.16, "HSE06-D3": -2.86, "ωB97M-V": -2.79, "r²SCAN+rVV10 in VASP": -2.77}, "agreement": "The 5 functionals agree on the sign. They span 0.70 eV, or 26% of r²SCAN+rVV10's value.", "log10_of_the_desorption_rate_per_s": {"about": "Only an estimate, which takes the binding energy for the barrier. Its prefactor of 1e16 per second is assumed, and could be off by two or three powers of ten. Each 0.1 eV of error in the energy is about another, and r²SCAN+rVV10 mostly binds too strongly, so the true rate is probably higher, and may lie outside the range. A reaction may come first.", "150 °C": {"r²SCAN+rVV10": -16, "range_over_the_functionals": [-18, -10]}, "300 °C": {"r²SCAN+rVV10": -8, "range_over_the_functionals": [-9, -3]}}, "in_r²SCAN+rVV10": {"geometry": {"about": "A bond here is a distance within 0.4 Å of the sum of two covalent radii, or 0.3 Å with H.", "binding": "Its Al is bonded to 1 O of the surface; 1 of its C is bonded to 1 Hf of the surface.", "bonds_to_the_surface": {"adsorbate Al (which had bonds to 3 C) to surface O (which had bonds to 2 Hf)": {"ang": [1.78], "bond_index_ICOBI": [0.55]}, "adsorbate C (which had bonds to 1 C, 2 H and 1 Al) to surface Hf (which had bonds to 6 O)": {"ang": [2.63], "bond_index_ICOBI": [0.29]}}, "height_of_its_lowest_C_over_the_outermost_O_ang": 1.63, "its_most_changed_bonds_free_and_adsorbed_ang": {"Al–C": [[1.963, 2.107], [1.963, 2.0], [1.963, 1.976]], "C–H": [[1.092, 1.102], [1.093, 1.102], [1.099, 1.108], [1.098, 1.106]]}, "angles_free_and_adsorbed_deg": {"at its bonded Al": [[119.9, 120.0, 120.1], [106.2, 114.2, 117.3]]}, "largest_move_in_the_slab_but_for_H_ang": {"O": 0.16}, "shortest_distance_to_its_periodic_images_ang": 5.52}, "parts_of_the_energy_eV": {"straining_the_slab": 0.55, "straining_the_adsorbate": 0.96, "between_its_periodic_images_without_the_slab": -0.01, "joining_the_two_in_those_shapes": -4.22}, "rVV10's_term_within_the_whole_eV": -0.7, "bader_charges_e": {"net_on_the_adsorbate's_atoms": 0.11, "at_its_closest_bonds_before_and_after": {"adsorbate Al (which had bonds to 3 C)": [2.32, 2.43], "surface O (which had bonds to 2 Hf)": [-1.25, -1.47], "adsorbate C (which had bonds to 1 C, 2 H and 1 Al)": [-0.7, -0.69], "surface Hf (which had bonds to 6 O)": [2.69, 2.71]}}, "dipole_of_the_free_adsorbate_debye": 0.01, "shift_of_the_vacuum_level_on_adsorption_eV": -0.06, "other_relaxed_structures": [{"binding": "Its Al is bonded to 1 O of the surface.", "closest_bonds": ["adsorbate Al (which had bonds to 3 C) to surface O (which had bonds to 2 Hf), 1.85 Å"], "energy_from_the_same_zero_eV": -2.46}], "structure": {"about": "In Å, from the slab's nearest atom, with z along the outward normal.", "cell_ang": [[11.87, 0.0, 0.0], [-4.945, 11.033, 0.0], [0.0, 0.0, 30.0]], "adsorbate": ["Al -0.54 -0.29 1.67", "C -3.74 0.59 1.63", "C -2.25 0.94 1.74", "H -4.34 1.07 2.41", "H -4.19 0.95 0.69", "H -3.91 -0.49 1.69", "H -2.00 0.77 2.80", "H -2.13 2.02 1.68", "C 0.36 -3.09 1.86", "C -0.91 -2.24 1.94", "H 0.99 -2.92 2.74", "H 0.17 -4.17 1.80", "H 0.99 -2.81 1.00", "H -1.67 -2.62 1.22", "H -1.40 -2.43 2.91", "C 1.31 1.89 2.31", "C 0.79 0.55 2.87", "H 1.76 1.74 1.32", "H 0.50 2.62 2.18", "H 2.07 2.36 2.94", "H 0.40 0.71 3.88", "H 1.64 -0.13 3.00"], "nearest_atoms_of_the_slab": ["O 0.00 0.00 0.00", "O -2.77 2.89 -0.49", "Hf -2.21 -2.97 -1.15", "O -5.82 1.29 -1.25", "O -0.21 -2.40 -1.28", "Hf -1.67 0.98 -0.82", "Hf -4.67 -0.52 -1.43", "O -2.75 -0.97 -0.65", "O 3.47 2.75 -0.56", "Hf 0.92 -4.19 -1.43", "O -3.44 1.06 -2.12", "Hf -4.62 2.96 -1.45", "O -0.97 -4.72 -0.89", "O 2.81 -4.59 -0.56", "O 2.85 -0.85 -0.46", "O -3.41 -4.53 -0.45", "Hf 1.58 3.15 -1.42", "O -0.33 2.61 -0.89", "O -5.70 3.74 0.00", "Hf 1.05 -0.78 -1.54", "O 2.01 1.16 -1.94", "O 2.16 -2.62 -2.16", "O -6.57 -1.03 -0.88", "Hf 4.05 0.71 -1.16", "Hf 4.02 -2.73 -0.88", "Hf -1.55 4.40 -1.16"]}}, "orbital_levels_from_the_vacuum_eV": {"about": "A thin slab's edges differ from a thick crystal's, and may be those of either face. An empty level within 1.2 eV of the vacuum is left out.", "r²SCAN+rVV10": {"clean_slab_over_the_whole_zone": {"highest_filled": -6.84, "lowest_empty": -2.36}, "free_adsorbate": {"highest_filled": -5.91}, "clean_slab_on_the_mesh": {"highest_filled": -6.86, "lowest_empty": -2.3}, "with_the_adsorbate_on_the_mesh": {"highest_filled": -5.71, "lowest_empty": -2.25, "shares_of_those_on_the_adsorbate": [0.95, 0.01]}}, "HSE06": {"clean_slab_over_the_whole_zone": {"highest_filled": -7.52, "lowest_empty": -1.91}, "free_adsorbate": {"highest_filled": -6.54}, "with_the_adsorbate_on_the_mesh": {"highest_filled": -6.3, "lowest_empty": -1.83, "shares_of_those_on_the_adsorbate": [0.95, 0.01]}}}, "runs_below": "They are those on the slab with its adsorbate, and any that ran out of memory. The references' had like inputs, and are left out with their warnings. The first steps were stopped after six on purpose, which our DFT code can call a failure.", "run_times": ["relaxations with a learned potential, and not DFT (130 atoms): 48 s on one shared H100.", "search for poses with the learned potential PET-MAD-S 1.6.0 and D3 (130 atoms): 1,811 s on 16 vCPUs (AMD EPYC).", "r²SCAN+rVV10 first steps from several poses in our DFT code, 3 runs (130 atoms): 383 to 986 s each on 8 vCPUs (AMD EPYC).", "r²SCAN+rVV10 relaxation in our DFT code, 5 runs (130 atoms): 239 to 487 s each on 8 vCPUs (AMD EPYC, Intel Xeon).", "r²SCAN+rVV10 single point in our DFT code (130 atoms): 706 s on 8 vCPUs (AMD EPYC).", "run in our DFT code that needed more memory, 2 runs: 303 to 392 s each on 8 vCPUs (AMD EPYC, Intel Xeon).", "r²SCAN+rVV10 single point in our DFT code, 2 runs (130 atoms): 209 to 214 s each on 16 vCPUs (AMD EPYC, Intel Xeon).", "rev-vdW-DF2 and RPBE single points in our DFT code (130 atoms): 101 s on 8 vCPUs (AMD EPYC).", "HSE06 single point in our DFT code (130 atoms): 21 s on one H200.", "ωB97M-V single point in our DFT code (130 atoms): 34 s on one H200."]}